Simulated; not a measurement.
{"title": "Diffusion of Sc through Ni₂Si, by Ni vacancies", "series": ["Guests in Ni₂Si, on the Ni site", "Sc in silicides, on a metal's site"], "method": "Plane-wave PAW DFT in our DFT code, in a neutral periodic cell of the ideal crystal, of fixed size, at 0 K, with no zero-point energy or spin–orbit coupling. The learned potential PET-OMat-S 1.0 proposed starting structures, and gives none of the values. r²SCAN relaxed them with quicker settings: a 2×2×2 k-mesh, a smearing of 0.2 eV, coarser grids, larger cores for a host's late metals, and plane waves that fade out around 390 eV. r²SCAN's energies are single points at those structures, on a 7×7×6 mesh (interpolated from a coarser one) with that cutoff at 510 eV and a search for lower electronic and magnetic states, and are extrapolated from a smearing of 0.1 eV to none. PBEsol, RPBE and optB86b-vdW gave single points on the coarse mesh, with spin only where r²SCAN has moments and with those structures stretched to each one's own lattice, and take r²SCAN's correction for the mesh.", "search": "The potential found 48 forms and tried 118 paths between them. r²SCAN then made 40 relaxations, screened the saddles that could matter by single points, and made 20 climbing-image elastic bands, from bent starts. No saddle's vibrations were calculated. The search allows one vacancy, within 4.6 Å of the guest, and at most one host atom on a wrong site, so it leaves out clusters of vacancies. This is diffusion through the perfect lattice, while in a real film grain boundaries are often much faster.", "definitions": "The migration barrier is the highest saddle of the lowest path found on which the guest can travel without end, over the defect's lowest form. The pair has to travel as a whole, so the vacancy must also get round the guest, or leave it and come back. A binding energy is positive where the two attract. The activation energies are the highest saddle over the lone guest on its site, with and without the cost of making the vacancy, and hold at low temperature while few guests are paired. But where a vacancy costs less than the binding energy, most guests on these sites are paired in equilibrium, so the one with equilibrium vacancies counts from the pair, and equals the migration barrier. Clusters aren't allowed for. A guest that prefers another sort of site has to pay that difference too. A removed host atom goes to a reservoir at either of two limits. Each is where the host meets that pure element (face-centred cubic Ni; diamond-cubic Si) or, if that comes first, where the other element's vacancies cost nothing. Each method has its own limits, which are named as in r²SCAN. These are outer bounds, which ignore antisites, the host's other compounds and any that the guest would form. A relaxation volume is by how much the defect would swell the crystal at a fixed shape (which the bulk modulus also assumes), and directions are on the conventional cell's three axes.", "known_errors": "Against measurements, the main method's activation energies with equilibrium vacancies, taken at a pure element's chemical potential or midway between the two and not at these records' narrower limits, were 51% off on average (2.25 eV, and at worst 101% too high, for Mo in MoSi₂) for 10 cases in TiC, ZrC, NbC, NiAl, MoSi₂, TiSi₂, CoSi₂ and TiN, and 9 were too high. That misses our mark for the values. The other functionals erred alike. The cell's size and the search's limits explain a part. The rest, which wasn't tested, is probably that real samples are off stoichiometry, and diffuse by clusters of defects or along boundaries. So diffusion in a real film may be many decades faster. The barrier wasn't checked apart from the other terms. In tests, a final mesh 1.6 times as dense moved 9 barriers by 0.01 eV on average (0.4% of their size, and 0.03 eV at most), and 21 vacancies' formation energies by 0.03 eV on average (1.4% of their size, and 0.13 eV at most). Cells of twice the size moved 14 barriers by 0.09 eV on average (3.0% of their size, and 0.39 eV at most), and 12 vacancies' formation energies by 0.07 eV on average (2.3% of their size, and 0.29 eV at most). VASP in our DFT code's place moved 7 barriers by 0.01 eV on average (0.3% of their size, and 0.02 eV at most), and 4 vacancies' formation energies by 0.01 eV on average (0.3% of their size, and 0.02 eV at most). The search can miss a lower path or form. Of 53 routes that a test searched again, twice as hard and with other potentials, 4 ended with a saddle or a resting form over 0.1 eV lower, and 2 with one that much higher, by up to 23% of the barrier. Binding energies are less sure in proportion. The denser mesh moved 7 of them by 0.03 eV on average (9% of their size, and 0.06 eV at most), and the larger cells moved 10 by 0.04 eV (10%, and 0.14 eV at most).", "host": {"name": "Ni₂Si", "structure": "Co₂Si type", "space_group": "Pnma (62)", "r²SCAN lattice constants, Å": [4.93, 3.698, 7.01], "r²SCAN bulk modulus, GPa": 219, "supercell": "96 sites, at least 10.19 Å from their images", "formation energy, eV per atom": {"r²SCAN": -0.53, "PBEsol": -0.62, "RPBE": -0.51, "optB86b-vdW": -0.54}, "r²SCAN mean Bader charges, e": {"Ni": -0.28, "Si": 0.56}, "r²SCAN chemical potentials, in eV from the pure elements'": {"Ni-rich": {"Ni": 0.0, "Si": -1.58}, "Si-rich": {"Ni": -0.79, "Si": 0.0}}}, "values": {"migration barrier, eV": {"r²SCAN": 1.98, "PBEsol": 1.94, "RPBE": 1.76, "optB86b-vdW": 1.87}, "vacancy's formation energy, eV": {"against pure Ni": {"r²SCAN": 1.15, "PBEsol": 1.26, "RPBE": 1.13, "optB86b-vdW": 1.16}, "Ni-rich": {"r²SCAN": 1.15, "PBEsol": 1.26, "RPBE": 1.13, "optB86b-vdW": 1.16}, "Si-rich": {"r²SCAN": 0.36, "PBEsol": 0.32, "RPBE": 0.36, "optB86b-vdW": 0.36}}, "activation energy with equilibrium vacancies, eV": {"Ni-rich": {"r²SCAN": 2.72, "PBEsol": 2.77, "RPBE": 2.54, "optB86b-vdW": 2.67}, "Si-rich": {"r²SCAN": 1.98, "PBEsol": 1.94, "RPBE": 1.77, "optB86b-vdW": 1.87}}, "binding energy of the lowest pair, eV": {"r²SCAN": 0.42, "PBEsol": 0.42, "RPBE": 0.35, "optB86b-vdW": 0.36}, "activation energy at a fixed concentration of vacancies, eV": {"r²SCAN": 1.56, "PBEsol": 1.51, "RPBE": 1.41, "optB86b-vdW": 1.5}, "the path's highest hop that moves the guest": {"in which": "the guest moves 2.35 Å", "its top over the lowest pair, eV": {"r²SCAN": 1.98, "PBEsol": 1.85, "RPBE": 1.9, "optB86b-vdW": 1.95}}, "directions": "That barrier is for travel along [1 0 0] or any equivalent. A vacancy that goes further than 4.6 Å from the guest wasn't tried, and might open more directions at that barrier.", "migration barrier within the (0 0 1) plane or any equivalent (an upper bound), eV": {"r²SCAN": 2.01, "PBEsol": 1.96, "RPBE": 1.9, "optB86b-vdW": 1.95}, "migration barrier in all three dimensions (an upper bound), eV": {"r²SCAN": 2.29, "PBEsol": 2.14, "RPBE": 2.05, "optB86b-vdW": 2.12}, "agreement": "r²SCAN, PBEsol, RPBE and optB86b-vdW put the migration barrier from 1.76 to 1.98 eV, a spread of 11% of r²SCAN's value."}, "rates": {"about": "Each is log₁₀ of a rate in s⁻¹, as ν exp(−E/kT) with that functional's energy. ν is 5.6 THz, the frequency in a sine-shaped well of the limiting hop's r²SCAN height, length and mass. That leaves out the entropy and the number of equivalent hops, which can add two or more decades, and an error of 0.1 eV is 0.75 decades at 400 °C.", "one pair's passages over the highest saddle": {"100 °C": {"r²SCAN": -14.0, "PBEsol": -13.4, "RPBE": -11.0, "optB86b-vdW": -12.5}, "400 °C": {"r²SCAN": -2.1, "PBEsol": -1.7, "RPBE": -0.4, "optB86b-vdW": -1.2}, "800 °C": {"r²SCAN": 3.4, "PBEsol": 3.7, "RPBE": 4.5, "optB86b-vdW": 4.0}}}, "the lowest form, in r²SCAN": {"form": "The guest is on a site of Ni, 0.1 Å from its centre. Empty site: Ni (4.0 Å from the guest).", "guest's nearest atoms' distances, Å": {"Ni": [2.59, 2.62, 2.63, 2.64, 2.64, 2.66, 2.7, 2.75, 3.12, 3.29], "Si": [2.61, 2.64, 2.64, 2.69, 2.74, 3.28]}, "guest's Bader charge, e": 1.52, "guest's Bader volume, Å³": 9.1, "guest's moment, μB": 0.0, "relaxation volume, Å³": 6.1, "atoms around the guest (x y z from it, Å)": "Ni 1.64 -1.74 -1.00; Si -1.50 2.05 -0.60; Ni 0.72 0.07 2.52; Ni -2.54 0.09 0.65; Ni 2.55 0.07 0.68; Si 1.32 -1.84 1.36; Si 1.10 0.09 -2.40; Ni -1.09 -1.77 1.63; Ni 1.58 1.90 -0.98; Si -1.84 -1.84 -0.68; Ni -2.01 0.15 -1.79; Si 1.32 1.98 1.35; Ni -1.02 1.94 1.66; Ni -0.41 -1.66 -2.61; Si -1.57 0.08 2.89; Ni -0.39 1.87 -2.69; Ni -0.01 -3.39 -0.05"}, "the highest saddle, in r²SCAN": {"on a hop in which": "the guest moves 2.35 Å", "guest's nearest atoms' distances, Å": {"Ni": [2.35, 2.35, 2.43, 2.76], "Si": [2.49, 2.49, 2.64]}, "guest's Bader charge, e": 1.44, "guest's Bader volume, Å³": 9.9, "guest's moment, μB": 0.0, "relaxation volume, Å³": 9.4, "atoms around the guest (x y z from it, Å)": "Ni 0.16 1.97 -1.27; Ni 0.16 -1.98 -1.27; Ni -0.60 0.00 2.35; Si 0.03 2.15 1.25; Si 0.03 -2.15 1.25; Si -0.38 0.00 -2.62; Ni 1.84 0.00 -2.07; Si -2.44 1.84 -0.84; Si -2.44 -1.84 -0.83; Si 2.43 1.87 -0.89; Si 2.43 -1.87 -0.89; Ni -2.24 1.86 1.43; Ni -2.24 -1.87 1.43; Si 2.01 0.00 2.67; Ni 2.51 1.82 1.40; Ni 2.51 -1.83 1.40"}, "path": {"about": "Energies here are r²SCAN's with the quicker settings, over form A, which is the lowest with the final ones. These hops can be repeated without end, and each round advances the guest by 2.47 Å along [1 0 0] on average.", "forms": {"A": {"energy, eV": 0.0, "form": "The guest is on a site of Ni, 0.1 Å from its centre. Empty site: Ni (4.0 Å from the guest)."}, "B": {"energy, eV": 0.37, "form": "The guest is on a site of Ni, 0.06 Å from its centre. Empty site: Ni (2.5 Å from the guest)."}, "C": {"energy, eV": 0.49, "form": "The guest is on a site of Ni, 0.14 Å from its centre. Empty site: Ni (2.4 Å from the guest)."}, "D": {"energy, eV": 0.32, "form": "The guest is on a site of Ni, 0.05 Å from its centre. Empty site: Ni (4.6 Å from the guest)."}, "E": {"energy, eV": 0.37, "form": "The guest is on a site of Ni, 0.06 Å from its centre. Empty site: Ni (4.4 Å from the guest)."}, "F": {"energy, eV": 0.49, "form": "The guest is on a site of Ni, 0.04 Å from its centre. Empty site: Ni (3.7 Å from the guest)."}, "G": {"energy, eV": 0.38, "form": "The guest is on a site of Ni, 0.06 Å from its centre. Empty site: Ni (4.5 Å from the guest)."}, "H": {"energy, eV": 0.39, "form": "The guest is on a site of Ni, 0.04 Å from its centre. Empty site: Ni (4.4 Å from the guest)."}, "I": {"energy, eV": 0.4, "form": "The guest is on a site of Ni, 0.04 Å from its centre. Empty site: Ni (4.5 Å from the guest)."}, "J": {"energy, eV": 0.6, "form": "The guest is on a site of Ni, 0.08 Å from its centre. Empty site: Ni (2.6 Å from the guest)."}}, "hops": [{"from": "A", "to": "B", "in which": "an atom of Ni moves 2.75 Å", "top, eV": 1.91}, {"from": "B", "to": "C", "in which": "the guest moves 2.35 Å", "top, eV": 2.01}, {"from": "C", "to": "D", "in which": "an atom of Ni moves 2.48 Å", "top, eV": 1.24}, {"from": "D", "to": "E", "in which": "an atom of Ni moves 2.59 Å", "top, eV": 1.54}, {"from": "E", "to": "F", "in which": "an atom of Ni moves 2.46 Å", "top, eV": 1.8}, {"from": "F", "to": "G", "in which": "an atom of Ni moves 2.44 Å", "top, eV": 1.57}, {"from": "G", "to": "H", "in which": "an atom of Ni moves 2.58 Å", "top, eV": 1.42}, {"from": "H", "to": "I", "in which": "an atom of Ni moves 2.4 Å", "top, eV": 1.66}, {"from": "I", "to": "J", "in which": "an atom of Ni moves 2.36 Å", "top, eV": 1.41}, {"from": "J", "to": "B", "in which": "an atom of Ni moves 2.62 Å", "top, eV": 1.93}, {"from": "B", "to": "A", "in which": "an atom of Ni moves 2.75 Å", "top, eV": 1.91}]}, "run_times": ["r²SCAN relaxation of the perfect supercell, in our DFT code (96 atoms): 31 s on 16 vCPUs (AMD EPYC).", "r²SCAN single points at the full cutoff, on the fine mesh with a search for lower electronic states, and on the coarse mesh, in our DFT code, 11 runs (95 to 96 atoms): 29 to 45 s each on one H100.", "single points in PBEsol, RPBE, optB86b-vdW, in our DFT code, 4 runs (95 to 96 atoms): 10 to 40 s each on one H100.", "relaxations of a reference crystal or molecule in each functional, in our DFT code, 8 runs (1 to 12 atoms): 6 to 52 s each on 8 vCPUs (AMD EPYC).", "a search for forms and paths with the learned potential PET-OMat-S 1.0, which only proposes structures (95 atoms): 558 s on 8 vCPUs (AMD EPYC).", "a stretch of the search for the lowest path, which is many r²SCAN relaxations and elastic bands, in our DFT code (95 atoms): 298 s on one H100.", "a search for single sites' forms with the learned potential PET-OMat-S 1.0, which only proposes structures, 2 runs (95 to 96 atoms): 66 to 501 s each on 4 vCPUs (AMD EPYC).", "r²SCAN relaxations of one site, in our DFT code, 2 runs (95 to 96 atoms): 99 to 171 s each on 8 vCPUs (AMD EPYC, AMD EPYC 9755)."]}